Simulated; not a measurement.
{"series": "The Hf adatom on Al3Hf (D022)", "what_changes": "the face", "about": "These values are gathered from the members' own records, and the series may have further members that aren't given here. A pair of members is compared in the methods that have both. The methods disagree on it if two put it in opposite orders, each by more than any stated margin, and it's otherwise too close to tell if one is within that margin. Signs are counted likewise. A percentage is null where the mean size is within the margin. Agreement between methods doesn't show that they're right.", "quantities": [{"quantity": "its migration barrier in the easiest direction, in eV", "methods_and_checks": ["Plane-wave DFT, on the structures of each member's meta-GGA, which began from a learned potential's search. PBEsol and RPBE are single points. A migration barrier is the highest saddle of the lowest route found on which the defect advances without end, over the lowest form that has the same atoms, which needn't lie on that route. The faces are bare and relaxed, and are ideal cuts unless a note says otherwise. A plane's energy here is the mean of an ideal cut's two sides, so a single face of another plane can be lower. This method missed its lab check. The main method differed from 11 measured barriers of a metal's own adatom, on faces of Al, Cu, Ir, Rh and W, by 22% on average (9 too high), and gave no value for 1 more. Our limit for passing is 20%. Vacancies, formation energies and compounds' faces are unchecked."], "members": [{"member": "(001)", "note": "Its cell has 80 sites. In r²SCAN the Hf adatom on (001) rests at 0 K as Hf on Al's site and Al adatom, which is 1.36 eV lower, and its barrier counts from there. Its face's top atoms have shifted, to a form that DFT puts under the ideal cut.", "r²SCAN": 2.46, "PBEsol": 2.39, "RPBE": 2.18}, {"member": "(101)", "note": "Its cell has 96 sites. In r²SCAN the Hf adatom on (101) rests at 0 K as Hf on Al's site and Al adatom, which is 0.49 eV lower, and its barrier counts from there. From the route's own lowest form its barrier is 0.35 eV in r²SCAN. Some of its structures, but not all, have moments on the slab's held underside, and their magnetism lowers them by up to 0.11 eV in r²SCAN. So that much of its energies' differences may not be the defect's own. The search found other magnetic states, lower by up to 0.11 eV in r²SCAN. Their energies are used, but their structures weren't relaxed again. r²SCAN tends to overstate metals' magnetism.", "r²SCAN": 0.84, "PBEsol": 0.9, "RPBE": 0.82}, {"member": "(112)", "note": "Its cell has 80 sites. In r²SCAN the Hf adatom on (112) rests at 0 K as Hf on Al's site and Al adatom, which is 1.12 eV lower, and its barrier counts from there. From the route's own lowest form its barrier is 0.44 eV in r²SCAN. Its face's top atoms have shifted, to a form that DFT puts under the ideal cut. A route's highest point is one of its forms, since no barrier beyond that was resolved. A limiting hop's elastic band was stopped when it had nearly converged, or the program doubted it. The search found other magnetic states, lower by up to 0.17 eV in r²SCAN. Their energies are used, but their structures weren't relaxed again. r²SCAN tends to overstate metals' magnetism.", "r²SCAN": 1.64, "PBEsol": 1.56, "RPBE": 1.52}], "agreement": {"margin": 0.05, "all methods": {"on_each_member's_sign": {"agree": 3, "disagree": 0}, "on_each_pair's_order": {"agree": 3, "disagree": 0}}, "PBEsol against r²SCAN": {"on_each_member's_sign": {"agree": 3, "disagree": 0}, "on_each_pair's_order": {"agree": 3, "disagree": 0}, "mean_difference": -0.03, "mean_absolute_difference_as_percent_of_the_mean_size": 4.3, "mean_absolute_difference_in_changes_between_members_as_percent_of_their_mean_size": 8.6}, "RPBE against r²SCAN": {"on_each_member's_sign": {"agree": 3, "disagree": 0}, "on_each_pair's_order": {"agree": 3, "disagree": 0}, "mean_difference": -0.14, "mean_absolute_difference_as_percent_of_the_mean_size": 8.5, "mean_absolute_difference_in_changes_between_members_as_percent_of_their_mean_size": 16.0}}}, {"quantity": "its activation energy in the easiest direction, with its effective formation from the bulk at the exact composition, in eV", "methods_and_checks": ["Plane-wave DFT, on the structures of each member's meta-GGA, which began from a learned potential's search. PBEsol and RPBE are single points. A migration barrier is the highest saddle of the lowest route found on which the defect advances without end, over the lowest form that has the same atoms, which needn't lie on that route. The faces are bare and relaxed, and are ideal cuts unless a note says otherwise. A plane's energy here is the mean of an ideal cut's two sides, so a single face of another plane can be lower. This method missed its lab check. The main method differed from 11 measured barriers of a metal's own adatom, on faces of Al, Cu, Ir, Rh and W, by 22% on average (9 too high), and gave no value for 1 more. Our limit for passing is 20%. Vacancies, formation energies and compounds' faces are unchecked."], "members": [{"member": "(001)", "note": "Its cell has 80 sites. In r²SCAN the Hf adatom on (001) rests at 0 K as Hf on Al's site and Al adatom, which is 1.36 eV lower, and its barrier counts from there. Its face's top atoms have shifted, to a form that DFT puts under the ideal cut.", "r²SCAN": 3.19, "PBEsol": 3.43, "RPBE": 2.9}, {"member": "(101)", "note": "Its cell has 96 sites. In r²SCAN the Hf adatom on (101) rests at 0 K as Hf on Al's site and Al adatom, which is 0.49 eV lower, and its barrier counts from there. From the route's own lowest form its barrier is 0.35 eV in r²SCAN. Some of its structures, but not all, have moments on the slab's held underside, and their magnetism lowers them by up to 0.11 eV in r²SCAN. So that much of its energies' differences may not be the defect's own. The search found other magnetic states, lower by up to 0.11 eV in r²SCAN. Their energies are used, but their structures weren't relaxed again. r²SCAN tends to overstate metals' magnetism.", "r²SCAN": 2.29, "PBEsol": 2.42, "RPBE": 2.16}, {"member": "(112)", "note": "Its cell has 80 sites. In r²SCAN the Hf adatom on (112) rests at 0 K as Hf on Al's site and Al adatom, which is 1.12 eV lower, and its barrier counts from there. From the route's own lowest form its barrier is 0.44 eV in r²SCAN. Its face's top atoms have shifted, to a form that DFT puts under the ideal cut. A route's highest point is one of its forms, since no barrier beyond that was resolved. A limiting hop's elastic band was stopped when it had nearly converged, or the program doubted it. The search found other magnetic states, lower by up to 0.17 eV in r²SCAN. Their energies are used, but their structures weren't relaxed again. r²SCAN tends to overstate metals' magnetism.", "r²SCAN": 3.21, "PBEsol": 3.25, "RPBE": 2.98}], "agreement": {"margin": 0.05, "all methods": {"on_each_member's_sign": {"agree": 3, "disagree": 0}, "on_each_pair's_order": {"agree": 2, "disagree": 1}}, "PBEsol against r²SCAN": {"on_each_member's_sign": {"agree": 3, "disagree": 0}, "on_each_pair's_order": {"agree": 2, "disagree": 0, "too_close_to_tell": 1}, "mean_difference": 0.137, "mean_absolute_difference_as_percent_of_the_mean_size": 4.7, "mean_absolute_difference_in_changes_between_members_as_percent_of_their_mean_size": 21.7}, "RPBE against r²SCAN": {"on_each_member's_sign": {"agree": 3, "disagree": 0}, "on_each_pair's_order": {"agree": 2, "disagree": 0, "too_close_to_tell": 1}, "mean_difference": -0.217, "mean_absolute_difference_as_percent_of_the_mean_size": 7.5, "mean_absolute_difference_in_changes_between_members_as_percent_of_their_mean_size": 17.4}}}]}